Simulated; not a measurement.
{"formula": "Cs4RhO5", "space_group": "I4", "property": "altermagnetism and spin splitting", "method": {"name": "r²SCAN", "program": "dft", "known_error": "Its classing of a given order agreed with a second analysis for all 137 antiferromagnets in our tests, so it is as sure as the calculated order and structure."}, "notes": ["The remaining notes are on the crystal's structure and ground state.", "r²SCAN can choose the wrong magnetic order, or give one to a crystal that really has none."], "caution": "The crystal's structure or ground state is in some doubt; see the notes after the results.", "structure": {"cell": {"a": 8.834, "c": 5.884}, "sites": [["Cs", "8c", 0.105, 0.2986, 0], ["Rh", "2a", 0, 0, 0.4517], ["O", "2a", 0, 0, 0.1401], ["O", "8c", 0.0686, 0.2027, 0.5027]], "relaxed_in": "r²SCAN", "starting_structure": "a calculated one from the Alexandria database"}, "values": {"is_altermagnet": false, "largest_spin_moment_within_a_sphere_μB": 1.11}, "ground_state": {"method": "r²SCAN", "program": "dft", "energy_above_hull_meV_per_atom": 26, "magnetic_order": "antiferromagnetic"}, "notes_on_the_results": {"notes": ["In the calculated order, spins are parallel out to 5.88 Å, and opposed in all of the Rh–Rh pairs at 6.90 Å and in none at 8.83 Å. The real crystal's pattern can be another.", "It isn't an altermagnet, since a translation takes one spin's atoms to the other's, which makes the two spins' bands the same at every k-point. None of the orders that were searched is one.", "The remaining notes are on the crystal's structure and ground state.", "Without a U, the gap in r²SCAN of a compound with moments on an open d shell can be several times too narrow.", "The ground state leaves out spin–orbit coupling, which is strong on Rh, and can change or remove the moments, and with them the order and any gap."]}}